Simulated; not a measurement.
{"formula": "ScZr2Cu3", "space_group": "Cmmm", "property": "Bader charges", "method": {"name": "r²SCAN, with Bader's analysis of the density", "program": "our DFT code", "known_error": "In our tests on over 100 crystals, our DFT code's and VASP's mean charges of an element differed by 0.01 e in the median, and by about 0.3 e at most, in perchlorates, where our DFT code's match a calculation with all the electrons."}, "notes": ["Sites are numbered by element in the order of the structure's list, and are given only where an element's atoms differ by 0.05 e or more.", "A Bader charge is not an oxidation state: in a salt it's usually smaller, and in an alloy it also counts how the atoms share the space.", "Our own script averages the atoms' charges, and gives any maximum of the density on a bond between two like atoms of a non-metal or metalloid to those atoms.", "Electrons between the atoms, as in an electride, count as an atom's unless the density has a maximum there.", "The remaining notes are on the crystal's structure and ground state.", "r²SCAN can give a metal moments that are too large, or that the real one lacks, and can choose the wrong order."], "caution": "The crystal's structure or ground state is in some doubt; see the notes after the results.", "values": {"mean_charges_e": {"Sc": 1.49, "Zr": 1.24, "Cu": -1.32}, "charges_of_unlike_sites_e": {"Zr1": 1.29, "Zr2": 1.17, "Zr3": 1.24}, "mean_basin_volumes_Å3": {"Sc": 11.2, "Zr": 16.1, "Cu": 19.9}}, "structure": {"cell": {"a": 4.589, "b": 13.754, "c": 6.537}, "sites": [["Sc", "4i", 0, 0.332, 0], ["Zr", "2a", 0, 0, 0], ["Zr", "2d", 0, 0, 0.5], ["Zr", "4j", 0, 0.3361, 0.5], ["Cu", "4l", 0, 0.5, 0.2299], ["Cu", "8n", 0, 0.1689, 0.2441]], "relaxed_in": "r²SCAN", "starting_structure": "a calculated one from the Alexandria database"}, "ground_state": {"method": "r²SCAN", "program": "our DFT code", "energy_above_hull_meV_per_atom": 42, "magnetic_order": "ferromagnetic", "kind_of_order_is_decided_in_this_method": false}, "notes_on_the_results": {"notes": ["The remaining notes are on the crystal's structure and ground state.", "The magnetic order is undecided, since the lowest states are too close to rank with confidence."]}, "run_times": {"this_property": ["Our DFT code, r²SCAN single point with Bader charges (12 atoms, 432 k-points, spin-polarised): 63 s on 16 vCPUs (Intel Xeon)."]}}